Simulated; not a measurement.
{"formula": "Tl2Ac2ZrSe6", "space_group": "C2/m", "property": "Bader charges", "method": {"name": "r²SCAN+rVV10, with Bader's analysis of the density", "program": "our DFT code", "known_error": "In our tests on over 100 crystals, our DFT code's and VASP's mean charges of an element differed by 0.01 e in the median, and by about 0.3 e at most, in perchlorates, where our DFT code's match a calculation with all the electrons."}, "notes": ["A Bader charge is not an oxidation state: in a salt it's usually smaller, and in an alloy it also counts how the atoms share the space.", "Our own script averages the atoms' charges, and gives any maximum of the density on a bond between two like atoms of a non-metal or metalloid to those atoms.", "The values leave out spin–orbit coupling.", "The remaining notes are on the crystal's structure and ground state.", "The gap in r²SCAN+rVV10 is typically 20 to 30% too narrow, by our tests."], "structure": {"cell": {"a": 7.573, "b": 12.9, "c": 7.898, "beta": 108.93}, "sites": [["Tl", "4g", 0, 0.1715, 0], ["Ac", "4h", 0, 0.3339, 0.5], ["Zr", "2c", 0, 0, 0.5], ["Se", "4i", 0.2193, 0, 0.2843], ["Se", "8j", 0.2222, 0.1486, 0.711]], "relaxed_in": "r²SCAN+rVV10", "starting_structure": "a calculated one from the Alexandria database"}, "values": {"mean_charges_e": {"Tl": 0.57, "Ac": 1.99, "Zr": 2.07, "Se": -1.2}, "mean_basin_volumes_Å3": {"Tl": 32.6, "Ac": 25.9, "Zr": 13.9, "Se": 37.6}}, "ground_state": {"method": "r²SCAN+rVV10", "program": "our DFT code", "energy_above_hull_meV_per_atom": 99, "magnetic_order": "none"}, "notes_on_the_results": {"notes": ["The basins leave out 2% of the cell, where the density is under 0.001 electrons per bohr³."]}, "run_times": {"this_property": ["Our DFT code, r²SCAN+rVV10 single point with Bader charges (11 atoms, 96 k-points): 30 s on 16 vCPUs (Intel Xeon)."]}}